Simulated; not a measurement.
{"material": "amorphous SiO₂/largely crystalline HfO₂ with an oxide layer of 50% Ga and 50% Li", "family": "dipole layers between amorphous silica and largely crystalline hafnia", "design": {"dopant": "Li", "codopant": "Ga", "share": 50}, "added_cations_1e14_per_cm2": {"Ga": 3.63, "Li": 3.63}, "method": "Learned potentials made this structure. NEP89 quenched the two films, and PET-MAD relaxed them, and then, with every mass set to 25 u, melted the middle of the stack at 5000 K, held it at 3200 K for 4.5 ps, cooled it to 1400 K in 9 ps and then to 100 K, and relaxed it. r²SCAN at 500 eV (PAW, Γ point, dipole correction) then relaxed it for up to 12 steps, towards 0.12 eV/Å. Atoms tagged 0 stayed where the potentials put them, and those tagged 2 moved as one body. The undoped stacks' and crystalline oxides' values were calculated beforehand in the DFT code, with the same PAW files. A threshold shift is the vacuum step of a blank, which is the same stack with a layer of HfO₂, less this stack's.", "check_against_measurements": "This method missed its check: for six elements, differences between mean shifts were 0.32 V off, where 0.25 was allowed and predicting no change gives 0.44. That supports a large change's direction, and not its size. The other quantities are unchecked. No measured shift was compared for Ga. No measured shift was compared for Li.", "limits": "There is no silicon channel, gate metal or fixed charge, and the layer was put at the interface by hand. The potentials have no explicit long-range electrostatics. PET-MAD's energies favour large dipoles more than r²SCAN's do, so it probably exaggerates differences between layers. The slab's free faces can set its gap. The melt's height is fixed by an assumed volume for each oxide, which the added thickness mostly repeats.", "note": "This is one small glass. Its step scatters from glass to glass by 0.6 to 1.2 V, depending on the layer, so only the mean of many is a prediction. A state's shares are as the DFT code divides it among the atoms, and another division would give other shares.", "zero_of_the_shifts": "The blank only adds HfO₂ to HfO₂, which should shift nothing, yet its vacuum step lies 0.26 ± 0.05 V from that of the stack with no layer, for an unknown cause. So the zero of these shifts is unsure by about that much, and those from the blank were mostly more negative than the measured ones.", "threshold_shift_of_all_cells_V": {"mean": -0.603, "standard_error": 0.082, "cells": 127, "mean_from_the_stack_with_no_layer": -0.336}, "r2SCAN": {"vacuum_step_hafnia_less_silica_eV": 0.662, "slab_gap_eV": 3.608, "highest_filled_state_shares": {"O": 0.95, "Si": 0.0, "Hf": 0.05, "Ga": 0.0, "Li": 0.0}, "lowest_empty_state_shares": {"O": 0.66, "Si": 0.3, "Hf": 0.0, "Ga": 0.02, "Li": 0.02}, "threshold_shift_V": -2.079, "largest_force_left_eV_per_angstrom": 0.11, "dopants": {"Ga": {"effective_coordination_number": 3.89, "oxygen_bond_angstrom": 1.851, "share_of_its_oxygens_on_Si": 0.57, "share_of_its_oxygens_on_Hf": 0.36}, "Li": {"effective_coordination_number": 2.77, "oxygen_bond_angstrom": 1.95, "share_of_its_oxygens_on_Si": 0.67, "share_of_its_oxygens_on_Hf": 0.42}}, "Si_O_Si_bridges": 41, "oxygens_on_one_Si": 14, "O_O_bonds": 0}, "structure_from_the_learned_potentials": {"cell_angstrom": [10.5, 10.5, 28.0], "elements": "O O O O O O Si O O O O O Si Si O O Si O O Si O O Si Si O O O Si O Si Si O O O O O Si O O O Si O O Si Si Si O Si Si Si Si Si O O Si Si O O O O O Si O O Si O O O O O O O Hf O Hf Hf O Hf Hf Hf O Hf O O O O O O O Hf Hf O Hf Hf O O O O Hf O O O Hf O O O O Hf O O O O O Hf O O O Hf Hf Hf O Hf O O O Hf Hf O O O O O O O O O O Hf Hf O O O Hf O O Ga Ga Li Ga Li O O Li O O Ga O Li O O", "tags": "1101110100001111010000111111010101100110101000101111100111111001100000012111212122221221212121112122112121121112211121111222212211221222212111221111111111111111", "positions_angstrom": [[6.251, 3.667, 10.997], [2.193, 1.187, 12.373], [5.738, 10.232, 6.222], [5.563, 7.576, 13.609], [3.052, 6.392, 13.318], [4.996, 1.978, 9.7], [6.43, 6.566, 7.45], [9.541, 1.353, 12.23], [1.25, 0.537, 7.335], [0.655, 1.933, 5.215], [3.642, 8.702, 6.66], [6.142, 5.999, 8.972], [2.451, 2.736, 12.804], [5.29, 7.064, 9.921], [10.048, 1.344, 9.058], [6.424, 8.159, 10.41], [0.728, 7.141, 7.851], [2.255, 1.835, 9.386], [9.621, 7.134, 5.305], [8.644, 1.46, 8.19], [10.139, 5.967, 7.609], [3.02, 0.403, 5.542], [4.673, 6.486, 12.902], [0.379, 0.718, 15.526], [1.794, 0.017, 15.183], [5.985, 2.652, 13.364], [9.14, 8.838, 10.452], [1.85, 6.267, 14.447], [0.461, 9.756, 5.11], [7.791, 8.285, 11.303], [0.999, 1.764, 8.372], [4.462, 6.655, 11.263], [2.16, 6.698, 7.199], [0.878, 7.489, 9.442], [6.97, 1.038, 11.172], [4.944, 6.432, 6.736], [1.363, 0.512, 5.719], [7.633, 2.421, 9.039], [7.634, 9.322, 12.593], [7.773, 0.113, 7.963], [3.722, 1.052, 9.493], [8.379, 9.39, 5.793], [8.902, 8.957, 17.625], [7.14, 9.61, 6.85], [4.124, 10.233, 6.6], [3.674, 7.267, 7.371], [3.704, 3.341, 11.914], [10.28, 2.947, 6.2], [0.206, 8.359, 10.652], [2.571, 9.235, 14.596], [2.388, 10.256, 11.732], [6.515, 2.254, 10.229], [8.884, 3.537, 13.608], [0.056, 8.493, 7.256], [9.87, 8.713, 5.803], [5.297, 3.639, 12.32], [1.032, 9.771, 10.887], [2.682, 9.23, 12.946], [0.935, 3.33, 12.5], [1.61, 7.881, 14.931], [0.217, 1.958, 14.54], [9.252, 5.818, 6.252], [8.962, 2.128, 6.738], [8.2, 6.866, 11.949], [10.091, 2.575, 13.162], [9.746, 4.379, 5.609], [3.961, 7.389, 8.966], [6.796, 8.162, 7.513], [7.65, 5.815, 6.658], [4.055, 0.388, 8.093], [0.745, 3.134, 7.515], [3.56, 10.38, 10.619], [5.192, 6.629, 21.36], [2.208, 5.288, 15.628], [8.078, 0.068, 16.448], [7.014, 8.133, 18.685], [5.191, 2.745, 22.834], [7.106, 2.655, 18.764], [3.441, 4.041, 22.464], [7.175, 2.97, 15.03], [1.692, 2.745, 22.836], [6.942, 9.292, 22.461], [10.442, 0.262, 21.075], [6.941, 2.791, 20.879], [1.829, 6.59, 19.274], [5.194, 7.997, 22.832], [5.191, 10.437, 22.886], [5.55, 1.501, 15.537], [3.439, 2.79, 20.879], [1.891, 5.473, 17.619], [3.441, 9.291, 22.461], [9.858, 9.93, 15.384], [6.939, 4.041, 22.464], [10.43, 2.338, 18.703], [3.539, 6.844, 17.19], [8.152, 4.54, 15.889], [3.441, 0.263, 21.072], [7.602, 2.011, 16.904], [8.689, 6.627, 21.362], [10.445, 8.042, 20.875], [1.256, 8.643, 17.77], [6.592, 4.542, 18.341], [10.442, 9.289, 22.463], [1.684, 1.42, 19.302], [3.442, 5.514, 21.074], [10.43, 1.222, 17.0], [6.57, 10.002, 17.868], [1.691, 6.627, 21.359], [3.9, 9.817, 18.207], [8.677, 1.37, 19.283], [6.854, 6.854, 17.102], [8.692, 7.996, 22.832], [8.691, 10.438, 22.89], [8.459, 5.452, 17.625], [3.72, 4.449, 18.171], [0.402, 5.778, 13.905], [10.442, 2.789, 20.882], [4.91, 10.416, 16.604], [10.376, 8.18, 16.505], [3.296, 2.538, 18.69], [1.351, 3.639, 18.092], [5.192, 1.378, 21.361], [3.442, 8.04, 20.877], [1.691, 5.187, 22.887], [5.191, 5.187, 22.888], [5.196, 5.587, 17.301], [1.691, 1.377, 21.363], [8.693, 2.746, 22.836], [5.229, 1.907, 19.153], [10.363, 6.184, 17.002], [8.688, 5.187, 22.89], [6.94, 5.513, 21.074], [5.342, 4.181, 15.826], [6.945, 8.042, 20.876], [1.691, 7.996, 22.83], [6.944, 0.265, 21.073], [1.692, 10.436, 22.889], [3.2, 8.106, 18.71], [10.44, 4.041, 22.465], [9.04, 3.832, 18.608], [5.204, 7.146, 19.14], [8.479, 6.819, 19.218], [8.693, 1.378, 21.364], [10.439, 5.513, 21.076], [3.496, 1.695, 16.92], [9.616, 6.843, 13.136], [7.813, 0.753, 12.75], [2.199, 6.557, 11.546], [7.138, 8.273, 14.217], [9.976, 0.473, 10.741], [8.798, 7.524, 14.64], [0.451, 7.464, 11.948], [9.761, 4.609, 14.946], [6.709, 9.485, 15.478], [3.973, 9.211, 15.313], [4.183, 2.741, 15.527], [7.988, 1.121, 14.532], [10.457, 9.045, 19.252], [2.885, 2.894, 14.316], [5.353, 5.062, 13.076]]}, "structure_after_r2SCAN": {"cell_angstrom": [10.5, 10.5, 28.0], "elements": "O O O O O O Si O O O O O Si Si O O Si O O Si O O Si Si O O O Si O Si Si O O O O O Si O O O Si O O Si Si Si O Si Si Si Si Si O O Si Si O O O O O Si O O Si O O O O O O O Hf O Hf Hf O Hf Hf Hf O Hf O O O O O O O Hf Hf O Hf Hf O O O O Hf O O O Hf O O O O Hf O O O O O Hf O O O Hf Hf Hf O Hf O O O Hf Hf O O O O O O O O O O Hf Hf O O O Hf O O Ga Ga Li Ga Li O O Li O O Ga O Li O O", "tags": "1101110100001111010000111111010101100110101000101111100111111001100000012111212122221221212121112122112121121112211121111222212211221222212111221111111111111111", "positions_angstrom": [[6.238, 3.549, 11.071], [2.179, 1.045, 12.41], [5.738, 10.232, 6.222], [5.534, 7.448, 13.542], [3.021, 6.219, 13.312], [5.007, 1.865, 9.769], [6.43, 6.566, 7.45], [9.536, 1.22, 12.302], [1.25, 0.537, 7.335], [0.655, 1.933, 5.215], [3.642, 8.702, 6.66], [6.142, 5.999, 8.972], [2.437, 2.57, 12.902], [5.264, 7.016, 9.94], [10.049, 1.337, 9.049], [6.374, 8.122, 10.432], [0.728, 7.141, 7.851], [2.256, 1.812, 9.385], [9.621, 7.134, 5.305], [8.644, 1.46, 8.19], [10.139, 5.967, 7.609], [3.02, 0.403, 5.542], [4.643, 6.325, 12.896], [0.312, 0.443, 15.574], [1.748, -0.212, 15.218], [5.998, 2.464, 13.405], [9.1, 8.773, 10.448], [1.804, 6.071, 14.441], [0.461, 9.756, 5.11], [7.759, 8.196, 11.308], [0.999, 1.764, 8.372], [4.45, 6.495, 11.247], [2.16, 6.698, 7.199], [0.861, 7.47, 9.433], [7.047, 0.934, 11.17], [4.944, 6.432, 6.736], [1.363, 0.512, 5.719], [7.623, 2.391, 9.059], [7.617, 9.186, 12.623], [7.773, 0.113, 7.963], [3.707, 0.989, 9.524], [8.379, 9.39, 5.793], [8.863, 8.635, 17.674], [7.14, 9.61, 6.85], [4.124, 10.233, 6.6], [3.674, 7.267, 7.371], [3.694, 3.174, 12.011], [10.28, 2.947, 6.2], [0.162, 8.295, 10.662], [2.529, 9.024, 14.603], [2.362, 10.129, 11.753], [6.532, 2.16, 10.279], [8.868, 3.365, 13.715], [0.056, 8.493, 7.256], [9.87, 8.713, 5.803], [5.287, 3.476, 12.404], [0.991, 9.696, 10.909], [2.642, 9.067, 12.941], [0.926, 3.17, 12.624], [1.569, 7.676, 14.922], [0.186, 1.714, 14.622], [9.252, 5.818, 6.252], [8.962, 2.128, 6.738], [8.178, 6.746, 11.864], [10.08, 2.413, 13.28], [9.746, 4.379, 5.609], [3.961, 7.389, 8.966], [6.796, 8.162, 7.513], [7.65, 5.815, 6.658], [4.055, 0.388, 8.093], [0.745, 3.134, 7.515], [3.506, 10.284, 10.605], [5.121, 6.285, 21.436], [2.129, 5.087, 15.625], [8.06, -0.196, 16.547], [6.946, 7.829, 18.76], [5.12, 2.401, 22.909], [7.026, 2.337, 18.86], [3.37, 3.697, 22.539], [7.126, 2.718, 15.138], [1.621, 2.402, 22.912], [6.872, 8.948, 22.537], [10.371, -0.082, 21.151], [6.87, 2.447, 20.955], [1.758, 6.24, 19.317], [5.123, 7.653, 22.907], [5.12, 10.093, 22.961], [5.495, 1.206, 15.565], [3.369, 2.446, 20.954], [1.812, 5.16, 17.64], [3.371, 8.948, 22.537], [9.816, 9.638, 15.405], [6.868, 3.697, 22.539], [10.36, 2.026, 18.781], [3.49, 6.522, 17.249], [8.057, 4.284, 15.999], [3.371, -0.081, 21.147], [7.524, 1.737, 16.984], [8.619, 6.283, 21.437], [10.374, 7.698, 20.951], [1.196, 8.29, 17.79], [6.523, 4.226, 18.443], [10.371, 8.945, 22.538], [1.608, 1.11, 19.368], [3.372, 5.17, 21.15], [10.304, 0.904, 17.05], [6.537, 9.71, 17.93], [1.62, 6.283, 21.435], [3.859, 9.436, 18.214], [8.607, 1.038, 19.344], [6.791, 6.554, 17.196], [8.621, 7.652, 22.908], [8.62, 10.094, 22.966], [8.398, 5.138, 17.75], [3.635, 4.122, 18.2], [0.365, 5.621, 13.849], [10.372, 2.445, 20.957], [4.876, 10.122, 16.657], [10.315, 7.882, 16.533], [3.221, 2.228, 18.768], [1.265, 3.322, 18.119], [5.122, 1.034, 21.436], [3.372, 7.696, 20.952], [1.62, 4.843, 22.962], [5.12, 4.843, 22.964], [5.143, 5.277, 17.395], [1.621, 1.033, 21.439], [8.622, 2.403, 22.912], [5.151, 1.574, 19.222], [10.273, 5.882, 17.011], [8.617, 4.843, 22.965], [6.869, 5.169, 21.149], [5.294, 3.883, 15.907], [6.874, 7.698, 20.952], [1.62, 7.652, 22.906], [6.873, -0.079, 21.149], [1.622, 10.093, 22.964], [3.155, 7.752, 18.788], [10.37, 3.697, 22.541], [8.964, 3.519, 18.72], [5.139, 6.813, 19.221], [8.428, 6.532, 19.292], [8.623, 1.035, 21.44], [10.368, 5.17, 21.151], [3.461, 1.362, 17.007], [9.573, 6.678, 13.081], [7.806, 0.622, 12.805], [2.137, 6.468, 11.598], [7.101, 8.092, 14.222], [9.94, 0.427, 10.763], [8.727, 7.264, 14.598], [0.406, 7.36, 11.925], [9.596, 4.6, 14.995], [6.696, 9.226, 15.545], [3.94, 8.972, 15.302], [4.136, 2.441, 15.633], [7.965, 0.889, 14.603], [10.345, 8.591, 19.278], [2.864, 2.668, 14.416], [5.324, 4.911, 13.134]]}, "run_times": ["melt and quench of 2 cells with the learned potential PET-MAD, 64 runs (160 atoms): 3,092 to 6,317 s each on 4 vCPUs (AMD EPYC, Intel Xeon).", "r²SCAN relaxation, 128 runs (160 atoms): 94 to 675 s each on 16 vCPUs (AMD EPYC, Intel Xeon).", "HSE06 single point, 4 runs (160 atoms): 408 to 799 s each on 16 vCPUs (AMD EPYC, Intel Xeon)."]}